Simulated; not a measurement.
{"formula": "Sr2RuGaN", "space_group": "P4/mmm", "property": "plasma frequency and Fermi velocity", "method": {"name": "r²SCAN", "program": "The DFT code and BoltzTraP2 26.3.1", "known_error": "In our tests on 28 metals, its plasma frequencies missed the measured ones by 13% in the median and were mostly too high, most of all in the magnets Fe and FeSn, at 1.7 and 2.6 times the measured."}, "notes": ["BoltzTraP2 interpolated the bands from 1125 irreducible k-points. The sums over the Fermi surface are at 300 K, without spin–orbit coupling. The plasma frequency is Drude's, unscreened. All electrons are taken to have one mean free path λ, which isn't calculated. Correlations that make electrons heavier are left out."], "values": {"plasma_frequency_eV": 4.46, "rms_fermi_velocity_1e5_m_per_s": 6.39, "resistivity_times_mean_free_path_1e-16_ohm_m2": 16.6, "lowest_plasma_frequency_eV": 4.34, "highest_plasma_frequency_eV": 4.51, "resistivity_times_mean_free_path_along_best_axis_1e-16_ohm_m2": 16.4, "resistivity_times_mean_free_path_along_worst_axis_1e-16_ohm_m2": 16.6}, "structure": {"cell": {"a": 5.371, "c": 3.805}, "sites": [["Sr", "2e", 0, 0.5, 0.5], ["Ru", "1a", 0, 0, 0], ["Ga", "1c", 0.5, 0.5, 0], ["N", "1b", 0, 0, 0.5]], "relaxed_in": "r²SCAN", "starting_structure": "a calculated one from the Alexandria database"}, "ground_state": {"method": "r²SCAN", "program": "dft", "energy_above_hull_meV_per_atom": 118, "magnetic_order": "none"}, "notes_on_the_results": {"notes": ["The plasma frequency is 4.51 eV in the ab plane and 4.34 along c, with a root mean square of 4.46. On their own k-mesh, these sums have 0.41 states per eV and atom at the Fermi level.", "The resistivity times λ is 16.6 × 10⁻¹⁶ Ω m² in the ab plane and 16.4 along c, with a harmonic mean of 16.6."]}, "run_times": {"this_property": ["r²SCAN single point with band energies, 5 runs (5 atoms, 384 k-points): from 14 s (bands at 80 k-points) to 32 s (bands at 320 k-points) on 4 vCPUs (Intel Xeon), summing to 1.9 min.", "r²SCAN single point with band energies, 2 runs (5 atoms, 384 k-points): 11 s (bands at 441 k-points) and 15 s (bands at 1,125 k-points) on 16 vCPUs (Intel Xeon).", "BoltzTraP2, band interpolation and Boltzmann transport, 4 runs (5 atoms, 4 bands): from 5 s (184 irreducible k-points) to 12 s (1,125 irreducible k-points) on 4 vCPUs (AMD EPYC), summing to 30 s.", "Together these used 17 vCPU-minutes."]}}